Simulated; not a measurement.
{"formula": "Na3CeY2S6", "space_group": "C2/m", "property": "orbital make-up of the electronic states", "method": {"name": "r²SCAN, with Löwdin's projections of the states", "program": "our DFT code", "known_error": "In our tests on 61 crystals, our DFT code and VASP agreed within 0.05 eV on a centre and 1 point on a share nine times in ten, but another choice of orbitals often changes a share by 10 to 60% of itself, and typically moves a centre by 0.1 eV, or by 0.3 for an early metal's d and 0.7 for a metal's p."}, "notes": ["Our DFT code projects the states on free atoms' orbitals, made orthogonal by Löwdin's method, and our own script averages over energy, so counts and shares are approximate.", "A shell's centre is the mean energy of the middle 80% of its filled states, over all its element's atoms, and its marks are the means around their 10% and 90% points. Its count includes its share of the bonds, so a formally empty shell has one too.", "The shares of the highest filled and the lowest empty state are means over any states that are degenerate with them. Those within 0.3 eV can differ, since a flatter band nearby can outweigh that state.", "The rest of the states lies in shells that aren't named, such as most elements' outer s, or in no orbital, as between the atoms. Most metals' empty p shells aren't projected on, so their neighbours' counts and shares take in part of that weight.", "The d shells of Ce and Y are wide enough to take in part of the neighbours' states, so their weight in the filled states can be too high.", "These states are calculated without spin–orbit coupling, which would split Ce 4f.", "The remaining notes are on the crystal's structure and ground state.", "r²SCAN leaves the 4f electron of trivalent Ce at the Fermi level, which can make an insulator a metal. A partly filled 4f shell has several states in r²SCAN, and a calculation can end in one that is up to 0.1 eV per atom above the lowest.", "Beside the open 4f shell of trivalent Ce, Eu or Yb, the gap in r²SCAN usually opens at the 4f levels, and was 4 to 8 times too narrow in our tests on five oxides.", "r²SCAN can choose the wrong magnetic order, or give one to a crystal that really has none."], "caution": "The crystal's structure or ground state is in some doubt; see the notes after the results.", "structure": {"cell": {"a": 6.999, "b": 12.124, "c": 7.022, "beta": 109.44}, "sites": [["Na", "2a", 0, 0, 0], ["Na", "4g", 0, 0.3338, 0], ["Ce", "2d", 0, 0.5, 0.5], ["Y", "4h", 0, 0.1668, 0.5], ["S", "4i", 0.2341, 0, 0.7312], ["S", "8j", 0.2483, 0.3285, 0.7301]], "relaxed_in": "r²SCAN", "starting_structure": "a calculated one from the Alexandria database"}, "values": {"filled_shells": {"Ce 5d": {"electrons_per_atom": 1.8, "centre_eV": null, "lower_mark_eV": null, "upper_mark_eV": -2.9}, "Ce 4f": {"electrons_per_atom": 1.2, "centre_eV": -0.3, "lower_mark_eV": -2.7, "upper_mark_eV": 0.0}, "Y 4d": {"electrons_per_atom": 1.7, "centre_eV": null, "lower_mark_eV": null, "upper_mark_eV": -2.9}, "S 3p": {"electrons_per_atom": 4.9, "centre_eV": -3.33, "lower_mark_eV": -4.4, "upper_mark_eV": -2.4}}, "shares_within_0.3_eV_of_the_valence_band_top_percent": {"Ce 4f": 99, "Y 4d": 1}, "shares_within_0.3_eV_of_the_conduction_band_bottom_percent": {"Ce 4f": 64, "Y 4d": 21, "Ce 5d": 7, "S 3p": 4, "the rest": 5}, "shares_of_the_highest_filled_state_percent": {"Ce 4f": 100}, "shares_of_the_lowest_empty_state_percent": {"Y 4d": 52, "Ce 5d": 29, "S 3p": 8, "the rest": 11}, "other_spins_edge_below_the_valence_band_top_eV": 2.0, "other_spins_edge_above_the_conduction_band_bottom_eV": 0.07, "top_and_bottom_have_opposite_spins": false}, "ground_state": {"method": "r²SCAN", "program": "our DFT code", "energy_above_hull_meV_per_atom": 4, "magnetic_order": "ferromagnetic", "kind_of_order_is_decided_in_this_method": false}, "notes_on_the_results": {"notes": ["Part of Ce 5d lies far down, among the s bands, which pull its lower mark down to −13.1 eV, and can pull its centre too, which comes out at −4.79 eV, so neither is given as a value.", "Part of Y 4d lies far down, among the s bands, which pull its lower mark down to −12.8 eV, and can pull its centre too, which comes out at −4.60 eV, so neither is given as a value.", "Energies are from the valence-band top, and states are counted down to −12 eV, or −17 for Ce 5d, Y 4d and S 3p. A shell may have gaps between its marks, so its centre is a mean and needn't be a level. Weight in a distant band can pull a mark far out, and the centre too.", "The remaining notes are on the crystal's structure and ground state.", "The magnetic order is undecided, since the lowest states are too close to rank with confidence."]}, "run_times": {"this_property": ["Our DFT code, r²SCAN single point with density of states (12 atoms, 5×5×5 k-mesh, 900-point k-mesh for the density of states, spin-polarised): 52 s on 16 vCPUs (AMD EPYC)."]}}